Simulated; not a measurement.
{"formula": "Sm2Zn17", "space_group": "P6_3/mmc", "property": "orbital make-up of the electronic states", "method": {"name": "r²SCAN, with Löwdin's projections of the states", "program": "our DFT code", "known_error": "In our tests on 61 crystals, our DFT code and VASP agreed within 0.05 eV on a centre and 1 point on a share nine times in ten, but another choice of orbitals often changes a share by 10 to 60% of itself, and typically moves a centre by 0.1 eV, or by 0.3 for an early metal's d and 0.7 for a metal's p."}, "notes": ["Our DFT code projects the states on free atoms' orbitals, made orthogonal by Löwdin's method, and our own script averages over energy, so counts and shares are approximate.", "A shell's centre is the mean energy of the middle 80% of its filled states, over all its element's atoms, and its marks are the means around their 10% and 90% points. Its count includes its share of the bonds, so a formally empty shell has one too.", "In our tests against measurement (in arXiv:1505.05245 and arXiv:2007.11150), r²SCAN put the d states of Zn and Cd 1.6 to 3.2 eV too high.", "Energies are from the Fermi level, and states are counted down to −17 eV. A shell may have gaps between its marks, so its centre is a mean and needn't be a level. Weight in a distant band can pull a mark far out, and the centre too.", "Densities of states are of both spins, and are converged to about 5%, except beside narrow peaks and in dips. Those at the Fermi level are averaged over about 0.1 eV, so beside a steep edge they take in its tail.", "The d shell of Sm is wide enough to take in part of the neighbours' states, so its weight in the filled states and at the Fermi level can be too high.", "The remaining notes are on the crystal's structure and ground state.", "Sm is calculated as trivalent, with its 4f electrons held in the core, so their moment and levels are left out. Its PAW file is pslibrary's, regenerated with an added f projector that was set by agreement with VASP."], "caution": "Some of these results are doubtful; see the notes after them.", "values": {"filled_shells": {"Sm 5d": {"electrons_per_atom": 3.3, "centre_eV": -2.09, "lower_mark_eV": -6.6, "upper_mark_eV": -0.4}, "Zn 3d": {"electrons_per_atom": 10.0, "centre_eV": -7.72, "lower_mark_eV": -8.4, "upper_mark_eV": -7.2}}, "states_at_the_fermi_level_per_eV_per_atom": 0.23, "mean_states_per_eV_per_atom_in_ranges_from_the_fermi_level": {"−1.5 to 0 eV": 0.34, "−0.3 to 0 eV": 0.28, "0 to 0.3 eV": 0.18, "0 to 1.5 eV": 0.19}, "shares_at_the_fermi_level_percent": {"Sm 5d": 34, "Zn 3d": 2, "the rest": 64}, "states_at_the_fermi_level_per_eV_per_atom_of_its_element": {"Sm 5d": 0.74, "Zn 3d": 0.006}}, "structure": {"cell": {"a": 8.901, "c": 8.677}, "sites": [["Sm", "2b", 0, 0, 0.25], ["Sm", "2c", "1/3", "2/3", 0.25], ["Zn", "4f", "1/3", "2/3", 0.6025], ["Zn", "6g", 0.5, 0, 0], ["Zn", "12j", 0.3712, 0.0415, 0.25], ["Zn", "12k", 0.1624, 0.3248, 0.0189]], "relaxed_in": "r²SCAN", "starting_structure": "a calculated one from the Materials Project"}, "ground_state": {"method": "r²SCAN", "program": "our DFT code", "energy_above_hull_meV_per_atom": 0, "magnetic_order_without_4f_moments": "none"}, "notes_on_the_results": {"notes": ["Within 1.5 eV of the Fermi level the density of states, per eV and atom and averaged over about 0.1 eV, is highest (0.44) at −1.15 eV. Within 1.5 eV of the Fermi level it is lowest (0.15) at +0.70 eV.", "The rest of the states lies in shells that aren't named, such as most elements' outer s, or in no orbital, as between the atoms. At the Fermi level it is so large that the named shells are a poor description. Most metals' empty p shells aren't projected on, so their neighbours' counts and shares take in part of that weight."]}, "run_times": {"this_property": ["Our DFT code, r²SCAN single point with density of states (38 atoms, 100 k-points, 648-point k-mesh for the density of states): 2.4 min on 16 vCPUs (Intel Xeon)."]}}